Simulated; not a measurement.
{"formula": "Ba3Rh2Ga9", "space_group": "Immm", "property": "optical response and colour of a metal", "method": {"name": "r²SCAN", "program": "dft", "known_error": "In our tests on 21 metals, its reflectance near 633 nm missed the measured one by 4 percentage points in the median, but by 19 to 28 in copper, TiN and AuAl₂, and in an earlier test by 38 in VN."}, "notes": ["The spectrum is that of independent particles, without local fields or spin–orbit coupling. The free electrons' damping isn't calculated, but taken as 0.1 eV. The transitions between bands are smeared by 0.1 eV, and their lifetimes, which would smooth peaks and dips, are left out.", "A reflectance is a flat surface's at normal incidence, and the colour is that of its mirror reflection in daylight. They and ε are means over polarisations. The film is free-standing and has that mean ε, and the sunlight is AM1.5G. The sphere is far smaller than the wavelength, and a value for a range is a mean over photon energy.", "The lowest plasmon is taken as the first energy at which ε₁ rises through zero with an ε₂ under 2, or under 5 if that zero is sharp. The strongest peak of energy loss can lie far higher. Over 8 eV ε₁ often grazes zero, so the plasmon can be many eV wide, and another zero could have counted. Its energy hasn't been tested against measurement."], "values": {"unscreened_plasma_energy_of_free_electrons_eV": 2.96, "least_unscreened_plasma_energy_over_polarisations_eV": 2.14, "polarisation_of_plasmon_and_onset": "along a", "lowest_plasmon_eV": 11.86, "interband_onset_eV": null, "reflectance_percent": {"450 nm": 49, "550 nm": 52, "633 nm": 54, "650 nm": 55}, "permittivity_at_633_nm": {"ε1": -1.8, "ε2": 18}, "interband_ε2": {"0.5 eV": 43, "0.75 eV": 38, "1 eV": 33, "1.25 eV": 30, "1.5 eV": 24, "2 eV": 18, "3 eV": 11, "5 eV": 7.2}, "plasmonic_quality_−ε1/ε2_at_633_nm": 0.1, "colour_CIELAB": {"L*": 77, "a*": -1, "b*": 3, "C*": 3}, "sunlight_absorbed_by_an_opaque_piece_percent": 44, "daylight_through_a_10_nm_film_percent": 26, "width_of_hyperbolic_range_eV": 0.0, "absorption_of_a_small_sphere_in_water_um2_per_um3": {"400 to 700 nm": 18, "700 to 1350 nm": 5.3}, "mean_interband_ε2_from_800_to_2500_nm": 33}, "structure": {"cell": {"a": 4.355, "b": 11.417, "c": 12.711}, "sites": [["Ba", "2a", 0, 0, 0], ["Ba", "4i", 0, 0, 0.302], ["Rh", "4h", 0, 0.228, 0.5], ["Ga", "2d", 0.5, 0, 0.5], ["Ga", "8l", 0, 0.2946, 0.1092], ["Ga", "8l", 0, 0.3188, 0.3228]], "relaxed_in": "r²SCAN", "starting_structure": "a calculated one from the Alexandria database"}, "ground_state": {"method": "r²SCAN", "program": "dft", "energy_above_hull_meV_per_atom": 101, "magnetic_order": "none"}, "notes_on_the_results": {"notes": ["The free electrons' plasma energy is 2.96 eV (3.7 along a, 2.9 along b and 2.1 along c). The plasmon is given for light polarised along a, where the crystal conducts best. That polarisation's ε₁ first rises through zero at 0.93 eV, but with an ε₂ of 25 that is too damped to count as a plasmon. The lowest zero that is sharp, or has little loss, is the plasmon at 11.86 eV.", "For light polarised along a, the ε₂ of the transitions between bands is already over 1 at 0.3 eV, the lowest energy that is looked at, so no onset is given. A clear window, in which it stays under 1 just above the plasmon, is looked for only where the plasmon lies under 5 eV.", "At 633 nm, depending on the polarisation, it reflects 53% along a, 52% along b and 57% along c, a contrast of 5 points.", "The absorption of a small sphere of it in water has no strong, clear peak between 0.5 and 5 eV, but rises to 69 μm² per μm³ by 5 eV. The sphere's plasmon needs ε₁ near −3.5 and a small ε₂.", "From 2.84 eV to 4.01 eV, ε₁ is negative for one polarisation and positive for another, and that is the widest of several such stretches. But to count as hyperbolic it has to be larger in size than ε₂ in both, and no such range is 0.05 eV wide. Within that stretch it comes nearest at 3.12 eV, where ε is −0.38 + 11i along a, 1.5 + 9.1i along b and −2.5 + 13i along c."]}, "run_times": {"this_property": ["r²SCAN single point with independent-particle optics (14 atoms, 192 k-points, 206 bands, k·p interpolation between the k-points): 2.4 min on 4 vCPUs (AMD EPYC)."]}}